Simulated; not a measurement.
{"formula": "Zr3GeO8", "space_group": "I-42m", "property": "point defect", "of": {"defect": "Cl on O's site", "site": ["O", "8i", 0.2132, 0.2132, 0.4113]}, "method": {"name": "r²SCAN supercell at one k-point, searched from several starting structures in PBEsol, relaxed in VASP, given its energies by single points in our DFT code, corrected for its size, and set against HSE06's band edges", "program": "VASP 6.6.1 for the supercells' structures, with our DFT code for their energies, our DFT code for the band edges and the permittivity, and pydefect 0.10.1 for the correction", "known_error": "Twenty donors' levels were 0.15 eV from measured ones on average, but the seven deeper than 0.1 eV were 0.4 off and the worst 1.4; formation energies were 0.5 eV off for Schottky and Frenkel pairs, nearly all in halides, and a like calculation of neutral oxygen vacancies was 0.8 eV off. All those tests but the oxygen vacancies' had VASP's energies for the supercells, and not our DFT code's. The cells weren't relaxed again in our DFT code, which would usually change the energies only slightly. A capture's relaxation and emission peak are more sensitive to that."}, "notes": ["Only the nearest neighbours are listed, so longer bonds may be left out. An element's sites are numbered in the order in which the structure lists them. HSE06 often makes so wide a gap too narrow, by a few tenths of an eV or, in the widest, by over 2 eV, so levels may lie further from one edge or both than is given, and one just inside the true gap may be missed. The edges' error also passes into the formation energies of charged states, and of those with a shallow or localised carrier.", "The remaining notes are on the crystal's structure and ground state.", "The gap in r²SCAN is typically 20 to 30% too narrow, by our tests."], "caution": "Some of these results are doubtful; see the notes after them.", "values": {"host_band_gap_eV": 5.72, "stable_charges": [1, 0], "further_charges_may_be_stable": true, "transition_levels": [{"charges": "+1/0", "above_valence_band_eV": 4.92, "below_conduction_band_eV": 0.8, "kind": "electron localised at the defect"}], "formation_energy_with_fermi_level_at_valence_band_top_eV": {"+1": -1.01, "0": 3.91}, "formation_energy_with_fermi_level_in_mid_gap_eV": 1.85, "growth_for_these_energies": {"favours_the_defect": "most", "chemical_potentials_from_elements_at_0_K_eV": {"Cl": -1.37, "O": -2.79}, "in_equilibrium_with": ["elemental Ge", "solid ZrO₂ from the Materials Project", "solid GeCl₄ from the Materials Project"]}, "unpaired_electrons": {"+1": 0, "0": 1}, "capture_of_a_carrier": {"charge_before": 0, "captures": "hole", "zero_phonon_line_eV": 4.92, "relaxation_energy_eV": 0.72, "mean_phonon_energy_meV": 72, "huang_rhys_factor": 10.1, "classical_barrier_to_nonradiative_capture_eV": 6.08, "emission_peak_if_radiative_eV": 4.2, "emission_width_at_300_K_eV": 0.57}}, "structure": {"cell": {"a": 5.015, "c": 10.493}, "sites": [["Zr", "2a", 0, 0, 0], ["Zr", "4d", 0, 0.5, 0.25], ["Ge", "2b", 0, 0, 0.5], ["O", "8i", 0.1961, 0.1961, 0.1598], ["O", "8i", 0.2132, 0.2132, 0.4113]], "relaxed_in": "r²SCAN", "starting_structure": "a measured one from the Crystallography Open Database"}, "ground_state": {"method": "r²SCAN", "program": "our DFT code", "energy_above_hull_meV_per_atom": 2, "magnetic_order": "none"}, "notes_on_the_results": {"notes": ["Charges from +1 to −3 were calculated, in a supercell of 60 atoms whose images lie 9.5 Å apart. There, at one mean-value k-point, away from Γ, VASP relaxed 38 defect structures with PBEsol, and then, with r²SCAN, the best at each charge that the defect held. A relaxation stops, often at its first step in the second functional, once it is predicted to gain under 4 meV more in the first or 8 meV in the second, and that gain is counted. One that runs out of steps may have up to 50 meV left. The size correction (after Kumagai and Oba) uses a static permittivity of 16 to 27 by axis. Each of two sites of O had its own search through the charges. The numbers here are for the site O2, on which the defect costs least in r²SCAN, to within 0.05 eV, at a charge of 0.", "Aligned by the mean electrostatic potential, HSE06's valence-band top lies 0.74 eV below r²SCAN's, and its conduction-band bottom 0.39 eV above r²SCAN's, whose gap is 4.60 eV with the supercell's settings. Unless it is said below, a deep level stays put while those edges move, so its depth changes by that edge's shift.", "The formation energies and levels are from single points in our DFT code with r²SCAN, at the same k-point, on the structures that VASP relaxed: the perfect cell's and the defect's at charges of +1, 0, −1, −2 and −3, and also as the trapped electron distorts it. The elements' energies are our DFT code's too, as the chemical potentials are. The structures, the spins, the orbitals that decide which states count and the relaxation that follows a capture are VASP's. So are r²SCAN's own gap and band edges above, and the energy by which the perfect crystal traps a carrier, which therefore compares only roughly with the energies here. Any other structure's energy is VASP's, plus the two codes' difference at the nearest of those charges.", "With r²SCAN, VASP also ran the states that are stable or nearly so in a larger supercell, of 144 atoms whose images lie 11.9 Å apart, but at a charge of −3, a carrier that was held in the first cell didn't stay localised there. So they all keep the first cell's energies, of which that state's is less sure than usual.", "At the level (+1/0) the electron is localised on a single Zr (one with 1 Cl and 7 O neighbours). Its energy is taken from the orbital that it fills, in the distorted cell with that orbital empty, since r²SCAN would spread it out, and moves with the conduction-band bottom from r²SCAN to HSE06.", "At a charge of +1, it has 1 Ge at 2.27 Å, 3 Zr at 2.53 to 2.66 Å and 6 O at 2.69 to 2.74 Å, where O had 1 Ge at 1.78 Å, 3 Zr at 2.24 to 2.47 Å and 6 O at 2.57 to 2.74 Å. At a charge of −3, it has 1 Ge at 2.38 Å, 3 Zr at 2.51 to 2.75 Å and 7 O at 2.60 to 2.88 Å, where O had 1 Ge at 1.78 Å, 3 Zr at 2.24 to 2.47 Å and 7 O at 2.57 to 2.83 Å, and lies 0.3 Å off the site, and 2 O atoms have moved 0.9 to 1.0 Å off their sites. At a charge of 0 the defect has the localised electron. 79% of its orbital is on one Zr. The Zr's 7 bonds to O, of 2.09 to 2.24 Å, lengthen by between 0.03 and 0.11 Å, and its bond to Cl, of 2.53 Å, hardly changes.", "These energies put the crystal 2 meV per atom above its competing phases of other formulas, which is within the functional's error, so it is taken as level with them, which narrows the chemical potentials' range or fixes them.", "At a charge of 0 the defect can capture a hole from the valence-band top, which frees 4.92 eV. The atoms then move, by 1.3 amu^½ Å in mass-weighted distance, and give 0.72 eV to phonons, so the emission peaks at 4.20 eV. Of that relaxation, 0.33 eV is the correction for the cell's size, mostly for the ions' polarisation beyond it. The motion and its forces are only those within the cell. By the forces that set off that motion, the phonons' mean energy is 72 meV, and so the Huang–Rhys factor is 10. That makes the band 0.54 eV wide at half its height in the cold, and 0.57 eV at 300 K. The two states' parabolas cross 6.1 eV up, which is the classical barrier to capture without light. Any error in HSE06's gap passes into these energies. Stiff modes rule the phonons' mean energy, so the Huang–Rhys factor is a lower bound. The hole is taken from its band's edge, though by this method it first traps itself in this crystal, by 0.42 eV, which would lower the zero-phonon line by as much. In our tests in GaN, this method's emission peaks were 0.15 to 0.9 eV too low.", "The levels on the other site are only for information, and are from r²SCAN's energies, counted from HSE06's valence-band top. On O1 it costs 1.09 eV more in mid-gap, and has (+1/0) at 4.85 eV; (0/−1) unsettled at 4.91 eV; (−1/−3) at 4.99 eV.", "A charge more negative than −1 would be unusual for this defect, and isn't counted. Its last electrons may be trapped on the host's atoms beside it. By this method an electron also traps itself in the perfect crystal, by 0.50 eV, so no more than the rest of its depth binds it to the defect. Whether a charge more negative than 0 is stable isn't known, since that turns on an energy that this method can't give.", "These numbers aren't settled, and are only for information. With the Fermi level at the valence-band top, the formation energy came out at 9.58 eV at a charge of −1, 15.05 eV at −2 and 19.47 eV at −3. Counted from the valence-band top, the runs put the level (0/−3) at 5.19 eV.", "Cl₂ and O₂ are taken as no richer than at 1000 K and 1 bar, and all else is at 0 K. With the Fermi level less than 1.01 eV above the valence-band top its energy is below zero, so it would form until it had pushed the Fermi level back."]}, "run_times": {"this_property": ["Our DFT code, r²SCAN single point, 8 runs: from 4 s (12 atoms, 75 k-points) to 48 s (60 atoms, 1 k-point, spin-polarised) on 4 vCPUs, summing to 3.1 min.", "Our DFT code, HSE06 single point with band energies (12 atoms, 75 k-points, bands at 6 k-points): 53 s on 16 vCPUs (AMD EPYC).", "Our DFT code, r²SCAN single point with band energies, 2 runs (12 atoms, 147 k-points): 10 s (bands at 4 k-points) and 24 s (bands at 15 k-points) on 4 vCPUs (Intel Xeon).", "Our DFT code, r²SCAN DFPT Γ-point phonons, permittivity and Born charges with their ground state (12 atoms, 75 k-points, 75-point k-mesh for the density and further k-points of its own for the field's response): 77 s on 4 vCPUs (Intel Xeon Platinum 8488C).", "pydefect, finite-size charge corrections, 56 runs: 2 to 4 s each on 4 vCPUs, summing to 2.0 min.", "Its runs, timed or not, include those on the perfect crystal, and any on an element, but not those behind its hull of competing phases."]}}